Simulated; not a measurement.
{"formula": "GaAs", "space_group": "F-43m", "property": "point defect", "of": {"defect": "Ge on As's site"}, "method": {"name": "r²SCAN supercell at one k-point, searched from several starting structures in PBEsol, corrected for its size, and set against HSE06's band edges, with the energies of the states that are stable or nearly so from a larger supercell of 128 atoms", "program": "VASP 6.6.1, with our DFT code for the band edges and the permittivity, and pydefect 0.10.1 for the correction", "known_error": "Twenty-four acceptors' levels were 0.26 eV from measured ones on average, and mostly too deep; formation energies were 0.5 eV off for Schottky and Frenkel pairs, nearly all in halides, and a like calculation of neutral oxygen vacancies was 0.8 eV off; those tests had no larger supercell, with which 21 acceptors' error fell from 0.22 to 0.16 eV."}, "notes": ["Charges from +1 to −1 were calculated, in a supercell of 54 atoms whose images lie 12.0 Å apart. There, at one mean-value k-point, away from Γ, VASP relaxed seven defect structures with PBEsol, and then, with r²SCAN, the best at each charge that the defect held. A relaxation stops, often at its first step in the second functional, once it is predicted to gain under 4 meV more in the first or 8 meV in the second, and that gain is counted. One that runs out of steps may have up to 50 meV left. The size correction (after Kumagai and Oba) uses a static permittivity of 13.6."], "caution": "Some of these results are doubtful; see the notes after them.", "structure": {"cell": {"a": 5.666}, "sites": [["Ga", "4a", 0, 0, 0], ["As", "4c", 0.25, 0.25, 0.25]], "relaxed_in": "r²SCAN", "starting_structure": "a measured one from the Crystallography Open Database"}, "values": {"host_band_gap_eV": 1.35, "stable_charges": [0, -1], "transition_levels": [{"charges": "0/-1", "above_valence_band_eV": 0.12, "below_conduction_band_eV": 1.23, "kind": "probably a shallow acceptor"}], "formation_energy_with_fermi_level_at_valence_band_top_eV": {"0": 0.68, "-1": 0.8}, "formation_energy_with_fermi_level_in_mid_gap_eV": 0.13, "growth_for_these_energies": {"favours_the_defect": "most", "chemical_potentials_from_elements_at_0_K_eV": {"Ge": 0.0, "As": -0.91}, "in_equilibrium_with": ["elemental Ga", "elemental Ge"]}, "unpaired_electrons": {"0": 1, "-1": 0}}, "measured": ["Measured on GaAs (F-43m): defect level above the valence band 0.04 eV (for Ge, acceptor, As site).", "Measured on GaAs (F-43m): defect level above the valence band 0.04 eV (for Ge, acceptor, Ge on As site).", "Measured on GaAs (F-43m): defect level above the valence band 41.2 meV, or 0.0412 eV (for Ge, acceptor).", "Measured on GaAs (F-43m): defect level above the valence band 0.0404 eV (for Ge, acceptor, on As site).", "Measured on GaAs (F-43m): defect level above the valence band 0.04 eV (for Ge, acceptor)."], "ground_state": {"method": "r²SCAN", "program": "our DFT code", "energy_above_hull_meV_per_atom": 0, "magnetic_order": "none"}, "notes_on_the_results": {"notes": ["Aligned by the mean electrostatic potential, HSE06's valence-band top lies 0.16 eV below r²SCAN's, and its conduction-band bottom 0.25 eV above r²SCAN's, whose gap is 0.94 eV with the supercell's settings. Unless it is said below, a deep level stays put while those edges move, so its depth changes by that edge's shift.", "With r²SCAN, VASP also relaxed the states that are stable or nearly so in a larger supercell, of 128 atoms whose images lie 16.0 Å apart, and corrected them likewise. That changed their energies by +0.02 eV at +1, +0.04 eV at 0 and 0.00 eV at −1. The results include those changes, while the structures and any other state's energy are the first cell's. Counting from the valence-band top, the first cell alone gave (0/−1) at 0.16 eV.", "At a charge of 0 the hole has a wide orbital made of the band's own states, so that hole's energy is counted from the valence-band top, and moves with it from r²SCAN to HSE06.", "At a charge of −1, it has 4 Ga at 2.39 Å, where As had 4 Ga at 2.45 Å. At a charge of 0, with one unpaired electron, it has 4 Ga at 2.39 to 2.42 Å, where As had 4 Ga at 2.45 Å.", "With the Fermi level at the valence-band top, the formation energy is 0.72 eV at a charge of +1. By these runs that charge is never stable, and in a larger cell the defect may not keep it.", "With the Fermi level less than 0.55 eV below the conduction-band bottom its energy is below zero, so it would form until it had pushed the Fermi level back.", "The level (0/−1) is probably shallow, since nearly all of its depth is the correction for the cell's size. Only the nearest neighbours are listed, so longer bonds may be left out.", "The remaining notes are on the crystal's structure and ground state.", "At its size, the gap in r²SCAN is typically 20 to 40% too narrow, by our tests, and can be under half the real one."]}, "run_times": {"this_property": ["Our DFT code, r²SCAN single point (2 atoms, 6×6×6 k-mesh): 3 s on 4 vCPUs (AMD EPYC).", "Our DFT code, HSE06 single point with band energies (2 atoms, 7×7×7 k-mesh, bands at 1 k-point): 8 s on 16 vCPUs (AMD EPYC).", "Our DFT code, r²SCAN single point with band energies (2 atoms, 7×7×7 k-mesh, bands at 4 k-points): 4 s on 4 vCPUs (AMD EPYC).", "Our DFT code, r²SCAN DFPT Γ-point phonons, permittivity and Born charges with their ground state (2 atoms, 8×8×8 k-mesh, 8×8×8 k-mesh for the density and further k-points of its own for the field's response): 16 s on 4 vCPUs (Intel Xeon).", "pydefect, finite-size charge corrections, 12 runs: 2 s each on 4 vCPUs (AMD EPYC), summing to 24 s.", "Its runs, timed or not, include those on the perfect crystal, and any on an element, but not those behind its hull of competing phases."]}}